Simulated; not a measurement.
{"formula": "LiYbW2O8", "space_group": "P2/c", "property": "band gap and magnetic moments under pressure", "method": {"name": "r²SCAN, from cells of slightly less and more volume with the shape and atoms relaxed, at 0 K", "program": "dft", "known_error": "In our tests of r²SCAN on nine mostly stiff crystals without moments, the gap's dE/d ln V was on average 1.0 eV from the measured one and its dE/dP 7 meV per GPa, though a soft crystal's error per GPa can be many times that, and those tests say nothing of a magnet's slopes."}, "notes": ["The slopes leave out spin–orbit coupling, which can change them.", "The remaining notes are on the crystal's structure and ground state.", "r²SCAN binds trivalent Yb too weakly, by about 0.6 eV for each Yb atom beyond its usual error, and divalent YbCl₂ by 0.4, in our tests against measurement. It also puts Yb's filled 4f levels too high, which narrows the gap of a compound of divalent Yb or closes it.", "Beside the open 4f shell of trivalent Ce, Eu or Yb, the gap in r²SCAN usually opens at the 4f levels, and was 4 to 8 times too narrow in our tests on five oxides.", "With spin–orbit coupling a gap in r²SCAN is usually too narrow, so it needn't be nearer the real one than the gap without.", "r²SCAN can choose the wrong magnetic order, or give one to a crystal that really has none."], "caution": "The crystal's structure or ground state is in some doubt; see the notes after the results.", "values": {"gap_slope_with_pressure_meV_per_GPa": 17.0, "gap_slope_with_log_volume_eV": -1.64, "least_direct_gap_slope_with_log_volume_eV": -1.41, "log_moment_slope_with_log_volume": -0.01, "hydrostatic_bulk_modulus_GPa": 96.1}, "structure": {"cell": {"a": 4.964, "b": 5.864, "c": 10.837, "beta": 114.72}, "sites": [["Li", "2e", 0, 0.2309, 0.25], ["Yb", "2f", 0.5, 0.8161, 0.25], ["W", "4g", 0.2654, 0.32, 0.0159], ["O", "4g", 0.1552, 0.3935, 0.5976], ["O", "4g", 0.2266, 0.1261, 0.1336], ["O", "4g", 0.2822, 0.1356, 0.8877], ["O", "4g", 0.3466, 0.4071, 0.3881]], "relaxed_in": "r²SCAN", "starting_structure": "a calculated one from the Materials Project"}, "ground_state": {"method": "r²SCAN", "program": "dft", "energy_above_hull_meV_per_atom": 0, "band_gap_eV": 0.96, "band_gap_with_spin_orbit_eV": 0.8, "magnetic_order": "antiferromagnetic", "kind_of_order_is_decided_in_this_method": false}, "notes_on_the_results": {"notes": ["With 2% less and more volume (steps of 0.02 in ln V), and the shape and atoms relaxed, in the same magnetic order, the pressure changes by +1.99 and −1.85 GPa, which is a bulk modulus of 96.1 GPa. Each 1% of volume changes a by 0.18%, b by 0.61% and c by 0.29%, and the angles too.", "The r²SCAN gap changes by +31 meV when squeezed and by −35 meV when stretched, so dE/d ln V is −1.64 eV and dE/dP is 17.0 meV per GPa.", "The least direct gap changes by +27 meV when squeezed and by −29 meV when stretched, so its dE/d ln V is −1.41 eV and its dE/dP is 14.6 meV per GPa.", "The integral of the spin density's size, which is 0.09 μB per atom, changes by +0.03% when squeezed and by −0.03% when stretched, so d ln m/d ln V is −0.01.", "The remaining notes are on the crystal's structure and ground state.", "The magnetic order is undecided, since the states that were compared may fill their orbitals differently.", "In its magnetic order, a distortion strains the crystal by up to 0.6% and shifts atoms by up to 0.03 Å, which is averaged out in the structure that is given.", "The ground state's band edges weren't searched for again with spin–orbit coupling, so its gap with that may be too wide."]}, "run_times": {"this_property": ["r²SCAN relaxation in a fixed cell, 9 runs (48 atoms, 84 k-points, spin-polarised): from 10 min (5 steps) to 33 min (8 steps) on 16 vCPUs, summing to 2.7 h.", "r²SCAN single point with band energies, 3 runs (48 atoms, 84 k-points, bands at 48 k-points, spin-polarised): 4.0 to 8.3 min each on 16 vCPUs (AMD EPYC), summing to 17 min.", "Together these used 47 vCPU-hours."]}}